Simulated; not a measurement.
{"formula": "BaEuMgTe3", "space_group": "Cmcm", "property": "electric field gradients and quadrupole couplings", "method": {"name": "r²SCAN+rVV10", "program": "dft", "known_error": "In our tests on 74 crystals, none a known magnet or with a U, 83 quadrupole couplings lay typically 10% from the measured ones, but small ones can be far off, and in four salts with nearly degenerate d orbitals Fe's Mössbauer splittings were mostly 1.6 to 3 times too large."}, "notes": ["The gradients are for atoms at rest. Vzz is the tensor's principal value of largest size. A coupling is the size of eQVzz/h, for the isotope's tabulated quadrupole moment Q (Stone, IAEA, INDC(NDS)-0833, 2021). A site's number counts its element's sites in the structure's order.", "Spin–orbit coupling is left out, which can move the gradients at and beside Eu and Te. In our tests it moved some heavy elements' by next to nothing, and Bi's in Bi₂Se₃ by over half.", "We haven't compared a gradient at Eu with measurement, so the known error doesn't cover it.", "The gradients are those of the magnetic state, whose order, uneven filling of the orbitals or slight distortion can give a site a gradient or an asymmetry that the structure's symmetry forbids. Where it makes a site's atoms differ, the largest is given. An NQR line leaves out the hyperfine field of that order, which would split it.", "The remaining notes are on the crystal's structure and ground state.", "r²SCAN can make the volume of a compound of divalent Eu 5% too small."], "caution": "Some of these results are doubtful; see the notes after them.", "values": {"sites": {"Ba": {"Vzz_1e21_V_per_m2": -4.64, "asymmetry": 0.2, "isotope": "137Ba", "quadrupole_coupling_size_MHz": 26.5, "highest_NQR_line_MHz": 13.3}, "Eu": {"Vzz_1e21_V_per_m2": 1.44, "asymmetry": 0.33, "isotope": "151Eu", "quadrupole_coupling_size_MHz": 31.5, "highest_NQR_line_MHz": 9.24}, "Mg": {"Vzz_1e21_V_per_m2": -0.73, "asymmetry": 0.68, "Vzz_axis": "along c", "isotope": "25Mg", "quadrupole_coupling_size_MHz": 3.51, "highest_NQR_line_MHz": 0.98}, "Te1": {"Vzz_1e21_V_per_m2": -14.1, "asymmetry": 0.84}, "Te2": {"Vzz_1e21_V_per_m2": 11.3, "asymmetry": 0.12}}}, "structure": {"cell": {"a": 4.635, "b": 15.219, "c": 12.042}, "sites": [["Ba", "4c", 0, 0.2474, 0.25], ["Eu", "4a", 0, 0, 0], ["Mg", "4c", 0, 0.53, 0.25], ["Te", "4c", 0, 0.9216, 0.25], ["Te", "8f", 0, 0.3585, 0.5691]], "relaxed_in": "r²SCAN+rVV10", "starting_structure": "a calculated one from the Open Quantum Materials Database"}, "ground_state": {"method": "r²SCAN+rVV10", "program": "dft", "energy_above_hull_meV_per_atom": 37, "magnetic_order": "ferromagnetic", "kind_of_order_is_decided_in_this_method": false}, "notes_on_the_results": {"notes": ["At Ba, Eu, Te1 and Te2, a coarser mesh of k-points may change the gradient by up to a quarter, or by 0.04 × 10²¹ V/m² where it is small.", "Where the asymmetry is near 1, Vzz's sign and axis say little.", "The remaining notes are on the crystal's structure and ground state.", "The magnetic order is undecided, since the lowest states are too close to rank with confidence.", "r²SCAN puts europium's filled 4f states too high, which often closes a gap, and then makes its magnetic order unreliable. In that functional the crystal's electrons nearly fill whole bands, so the real one may well be a semiconductor.", "Spin–orbit coupling takes the ground state's density of states at the Fermi level from 0.05 to 0.00 per eV per atom.", "r²SCAN+rVV10 can choose the wrong magnetic order in a metal."]}, "run_times": {"this_property": ["r²SCAN+rVV10 single point with electric field gradients, 2 runs (12 atoms, spin-polarised): 81 s (216 k-points) and 3.4 min (450 k-points) on 16 vCPUs (Intel Xeon)."]}}